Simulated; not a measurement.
{"material": "RuAl(110) on Ni₂Si(210) (Co₂Si structure)", "family": "metal films on ceramics with which they would react", "design": {"metal": "RuAl(110)", "substrate": "Ni2Si(210)"}, "interface": "RuAl(110) on Ni₂Si(210) (Co₂Si structure)", "metal_structure": "caesium chloride", "model": "A clean film on a clean face, at 0 K. It is strained to a common cell with at least six of its atoms to a layer, and never to a smaller one or a multiple of that, even where the two lattices match, so it usually meets the face at many different sites. The work of adhesion is the work to part them, or twice the metal's surface energy if that is less. The contact angle follows from it by the Young–Dupré equation.", "method": "r²SCAN+rVV10 with PAW at 450 eV, in the DFT code. The learned potential PET-MAD searched for the face's reconstruction and the film's placing, and DFT relaxed the lowest that it found, with the ceramic's lower half held and the film's outer layers rigid. There is no dipole correction. Each material's crystal and surface energy, and an insulator's band edges, were calculated once beforehand, and aren't among this design's timed runs.", "check_against_measurements": {"summary": "This method failed its check. On 45 pairs that would react, changes in the work of adhesion were 1.3 J/m² from those of liquid drops, mostly read at second hand, where 0.45 was allowed and predicting none gives 0.94. Under half of the large changes had the right sign. The drops' works were divided by 0.78, for temperature. A real drop lies on the products of its reaction, while this film lies on the unreacted crystal. The angle was not scored, and the height and any barrier are unchecked.", "properties": {}}, "warnings": ["The film is perfectly ordered, and none of its elements is let gather at a face. Its contact angle is only formal."], "work_of_adhesion_J_per_m2": 4.16, "work_to_part_J_per_m2": 4.16, "work_to_part_before_sides_relax_J_per_m2": 4.51, "work_to_part_by_PET_MAD_J_per_m2": 3.67, "given_back_as_sides_relax_J_per_m2": {"film": 0.17, "ceramic": 0.18}, "contact_angle_degrees": 57, "metal_surface_energy_J_per_m2": 2.7, "ceramic_surface_energy_mean_of_both_faces_J_per_m2": 2.19, "first_layer_above_highest_ceramic_atom_angstrom": 1.83, "first_layer_to_nearest_ceramic_atom": {"Al–Si": {"least_angstrom": 2.54, "mean_angstrom": 2.86, "film_atoms": 10, "film_atoms_near_the_least": 6, "near_means_within_angstrom": 0.35}, "Al–Ni": {"least_angstrom": 2.41, "mean_angstrom": 2.53, "film_atoms": 10, "film_atoms_near_the_least": 10, "near_means_within_angstrom": 0.35}, "Ru–Si": {"least_angstrom": 2.32, "mean_angstrom": 2.42, "film_atoms": 10, "film_atoms_near_the_least": 10, "near_means_within_angstrom": 0.35}, "Ru–Ni": {"least_angstrom": 2.58, "mean_angstrom": 2.63, "film_atoms": 10, "film_atoms_near_the_least": 10, "near_means_within_angstrom": 0.35}}, "in_the_top_angstrom_of_a_cell_of_the_bare_face": "4 Si and 8 Ni", "area_angstrom2": 124.1, "film_principal_strains": [0.0532, -0.0599], "angle_as_laid_between_film_shortest_in_plane_bond_and_face_shortest_repeat_degrees": 57.7, "k_mesh": [3, 2, 1], "crystals": ["Ni₂Si is indexed in Pnma, with a = 4.908 Å, b = 3.693 Å, c = 6.997 Å, as DFT relaxed it. It started from the Crystallography Open Database's entry 2310985, which PET-MAD relaxed first.", "RuAl is indexed in Pm-3m, with a = 2.977 Å, as DFT relaxed it. It started from the Crystallography Open Database's entry 1527371, which PET-MAD relaxed first."], "structure_relaxed_by_PET_MAD": {"cell_angstrom": [[-8.869, 0.0, 0.0], [0.0, -13.993, 0.0], [0.0, 0.0, 28.143]], "elements": ["Si", "Si", "Si", "Si", "Ni", "Ni", "Ni", "Ni", "Ni", "Ni", "Ni", "Ni", "Ni", "Ni", "Ni", "Ni", "Ni", "Ni", "Ni", "Ni", "Si", "Si", "Si", "Si", "Si", "Si", "Si", "Si", "Ni", "Ni", "Ni", "Ni", "Ni", "Ni", "Ni", "Ni", "Ni", "Ni", "Ni", "Ni", "Ni", "Ni", "Ni", "Ni", "Si", "Si", "Si", "Si", "Si", "Si", "Si", "Si", "Ni", "Ni", "Ni", "Ni", "Ni", "Ni", "Ni", "Ni", "Ni", "Ni", "Ni", "Ni", "Ni", "Ni", "Ni", "Ni", "Si", "Si", "Si", "Si", "Si", "Si", "Si", "Si", "Ni", "Ni", "Ni", "Ni", "Ni", "Ni", "Ni", "Ni", "Ni", "Ni", "Ni", "Ni", "Ni", "Ni", "Ni", "Ni", "Si", "Si", "Si", "Si", "Si", "Si", "Si", "Si", "Ni", "Ni", "Ni", "Ni", "Ni", "Ni", "Ni", "Ni", "Ni", "Ni", "Ni", "Ni", "Ni", "Ni", "Ni", "Ni", "Si", "Si", "Si", "Si", "Al", "Al", "Al", "Al", "Al", "Al", "Al", "Al", "Al", "Al", "Ru", "Ru", "Ru", "Ru", "Ru", "Ru", "Ru", "Ru", "Ru", "Ru", "Al", "Al", "Al", "Al", "Al", "Al", "Al", "Al", "Al", "Al", "Ru", "Ru", "Ru", "Ru", "Ru", "Ru", "Ru", "Ru", "Ru", "Ru", "Al", "Al", "Al", "Al", "Al", "Al", "Al", "Al", "Al", "Al", "Ru", "Ru", "Ru", "Ru", "Ru", "Ru", "Ru", "Ru", "Ru", "Ru", "Al", "Al", "Al", "Al", "Al", "Al", "Al", "Al", "Al", "Al", "Ru", "Ru", "Ru", "Ru", "Ru", "Ru", "Ru", "Ru", "Ru", "Ru"], "positions_angstrom": [[-1.596, -2.66, 5.5], [-1.596, -9.656, 5.5], [-6.028, -0.834, 5.505], [-6.028, -7.83, 5.505], [-3.772, -1.402, 5.677], [-3.772, -8.399, 5.677], [-8.207, -2.094, 5.678], [-8.207, -9.091, 5.678], [-5.788, -3.06, 5.796], [-5.788, -10.057, 5.796], [-1.353, -0.432, 5.795], [-1.353, -7.429, 5.795], [-3.391, -3.896, 6.119], [-3.391, -10.893, 6.119], [-7.825, -6.596, 6.119], [-7.825, -13.593, 6.119], [-5.504, -5.605, 6.186], [-5.504, -12.601, 6.186], [-1.068, -4.884, 6.185], [-1.068, -11.881, 6.185], [-3.207, -6.155, 6.126], [-3.207, -13.152, 6.126], [-7.64, -4.338, 6.125], [-7.64, -11.335, 6.125], [-4.586, -2.676, 7.607], [-4.586, -9.673, 7.607], [-0.152, -0.822, 7.606], [-0.152, -7.818, 7.606], [-2.364, -2.039, 7.647], [-2.364, -9.035, 7.647], [-6.799, -1.458, 7.648], [-6.799, -8.455, 7.648], [-0.03, -3.11, 7.784], [-0.03, -10.106, 7.784], [-4.464, -0.388, 7.783], [-4.464, -7.385, 7.783], [-6.468, -3.942, 8.124], [-6.468, -10.939, 8.124], [-2.033, -6.552, 8.124], [-2.033, -13.548, 8.124], [-8.604, -5.551, 8.273], [-8.604, -12.548, 8.273], [-4.169, -4.944, 8.274], [-4.169, -11.94, 8.274], [-6.369, -6.212, 8.234], [-6.369, -13.209, 8.234], [-1.935, -4.281, 8.233], [-1.935, -11.278, 8.233], [-7.666, -2.701, 9.642], [-7.666, -9.698, 9.642], [-3.232, -0.797, 9.642], [-3.232, -7.794, 9.642], [-5.446, -2.051, 9.647], [-5.446, -9.048, 9.647], [-1.012, -1.447, 9.647], [-1.012, -8.444, 9.647], [-3.131, -3.079, 9.795], [-3.131, -10.076, 9.795], [-7.565, -0.419, 9.795], [-7.565, -7.416, 9.795], [-0.676, -3.921, 10.144], [-0.706, -10.901, 10.167], [-5.109, -6.572, 10.144], [-5.14, -13.586, 10.168], [-2.79, -5.528, 10.285], [-2.85, -12.533, 10.279], [-7.225, -4.966, 10.284], [-7.285, -11.956, 10.28], [-0.584, -6.214, 10.294], [-0.615, -13.211, 10.32], [-5.018, -4.28, 10.295], [-5.05, -11.276, 10.32], [-6.339, -0.78, 11.781], [-6.265, -7.786, 11.725], [-1.831, -2.704, 11.727], [-1.904, -9.71, 11.78], [-4.112, -1.489, 11.71], [-4.042, -8.487, 11.638], [-8.478, -2.002, 11.638], [-8.545, -9.0, 11.708], [-6.179, -3.057, 11.855], [-6.252, -10.053, 11.88], [-1.817, -0.439, 11.88], [-1.742, -7.436, 11.858], [-3.73, -3.913, 12.179], [-3.876, -10.847, 12.317], [-8.164, -6.576, 12.178], [-8.31, -13.635, 12.316], [-1.423, -4.952, 12.301], [-1.591, -11.964, 12.264], [-5.855, -5.539, 12.301], [-6.024, -12.521, 12.263], [-3.639, -6.22, 12.291], [-3.836, -13.215, 12.256], [-8.077, -4.267, 12.288], [-8.272, -11.267, 12.256], [-0.715, -0.754, 14.171], [-0.513, -7.724, 13.842], [-4.951, -2.762, 13.838], [-5.147, -9.732, 14.17], [-7.25, -1.538, 13.848], [-7.156, -8.492, 13.752], [-2.723, -1.995, 13.754], [-2.818, -8.951, 13.848], [-0.357, -2.989, 13.767], [-0.491, -9.957, 13.933], [-4.925, -0.529, 13.934], [-4.792, -7.498, 13.766], [-6.787, -4.037, 14.152], [-7.099, -10.987, 14.139], [-2.352, -6.452, 14.155], [-2.665, -13.494, 14.14], [-4.393, -4.98, 14.272], [-4.774, -12.043, 14.291], [0.042, -5.507, 14.271], [-0.338, -12.437, 14.291], [-2.158, -4.153, 14.383], [-2.501, -11.217, 14.238], [-6.593, -6.335, 14.384], [-6.934, -13.264, 14.239], [-8.027, -15.039, 16.321], [-12.486, -15.013, 16.143], [-8.179, -17.83, 16.204], [-12.58, -17.824, 16.387], [-8.146, -20.649, 16.388], [-12.613, -20.643, 16.205], [-8.051, -23.46, 16.142], [-12.464, -23.434, 16.323], [-8.015, -26.195, 16.371], [-12.448, -26.272, 16.371], [-10.211, -13.648, 16.331], [-5.833, -13.605, 16.258], [-10.327, -16.433, 16.104], [-5.848, -16.416, 16.061], [-10.386, -19.292, 16.342], [-5.952, -19.179, 16.342], [-10.284, -22.06, 16.062], [-5.893, -22.04, 16.103], [-10.269, -24.867, 16.256], [-5.777, -24.825, 16.331], [-10.257, -15.063, 18.391], [-5.862, -15.05, 18.374], [-10.34, -17.819, 18.375], [-5.86, -17.799, 18.413], [-10.295, -20.673, 18.413], [-5.906, -20.654, 18.375], [-10.296, -23.424, 18.375], [-5.823, -23.409, 18.39], [-10.252, -26.227, 18.432], [-5.818, -26.239, 18.433], [-8.036, -13.643, 18.432], [-12.469, -13.667, 18.418], [-8.085, -16.462, 18.387], [-12.521, -16.402, 18.388], [-8.118, -19.216, 18.431], [-12.553, -19.256, 18.43], [-8.088, -22.072, 18.388], [-12.519, -22.012, 18.388], [-8.034, -24.806, 18.418], [-12.47, -24.831, 18.431], [-8.073, -15.04, 20.538], [-12.507, -15.04, 20.538], [-8.073, -17.839, 20.538], [-12.507, -17.839, 20.538], [-8.073, -20.637, 20.538], [-12.507, -20.637, 20.538], [-8.073, -23.436, 20.538], [-12.507, -23.436, 20.538], [-8.073, -26.234, 20.538], [-12.507, -26.234, 20.538], [-10.29, -13.64, 20.538], [-5.856, -13.64, 20.538], [-10.29, -16.439, 20.538], [-5.856, -16.439, 20.538], [-10.29, -19.238, 20.538], [-5.856, -19.238, 20.538], [-10.29, -22.036, 20.538], [-5.856, -22.036, 20.538], [-10.29, -24.835, 20.538], [-5.856, -24.835, 20.538], [-10.29, -15.04, 22.643], [-5.856, -15.04, 22.643], [-10.29, -17.839, 22.643], [-5.856, -17.839, 22.643], [-10.29, -20.637, 22.643], [-5.856, -20.637, 22.643], [-10.29, -23.436, 22.643], [-5.856, -23.436, 22.643], [-10.29, -26.234, 22.643], [-5.856, -26.234, 22.643], [-8.073, -13.64, 22.643], [-12.507, -13.64, 22.643], [-8.073, -16.439, 22.643], [-12.507, -16.439, 22.643], [-8.073, -19.238, 22.643], [-12.507, -19.238, 22.643], [-8.073, -22.036, 22.643], [-12.507, -22.036, 22.643], [-8.073, -24.835, 22.643], [-12.507, -24.835, 22.643]]}, "structure_relaxed_by_DFT": {"cell_angstrom": [[-8.869, 0.0, 0.0], [0.0, -13.993, 0.0], [0.0, 0.0, 28.143]], "elements": ["Si", "Si", "Si", "Si", "Ni", "Ni", "Ni", "Ni", "Ni", "Ni", "Ni", "Ni", "Ni", "Ni", "Ni", "Ni", "Ni", "Ni", "Ni", "Ni", "Si", "Si", "Si", "Si", "Si", "Si", "Si", "Si", "Ni", "Ni", "Ni", "Ni", "Ni", "Ni", "Ni", "Ni", "Ni", "Ni", "Ni", "Ni", "Ni", "Ni", "Ni", "Ni", "Si", "Si", "Si", "Si", "Si", "Si", "Si", "Si", "Ni", "Ni", "Ni", "Ni", "Ni", "Ni", "Ni", "Ni", "Ni", "Ni", "Ni", "Ni", "Ni", "Ni", "Ni", "Ni", "Si", "Si", "Si", "Si", "Si", "Si", "Si", "Si", "Ni", "Ni", "Ni", "Ni", "Ni", "Ni", "Ni", "Ni", "Ni", "Ni", "Ni", "Ni", "Ni", "Ni", "Ni", "Ni", "Si", "Si", "Si", "Si", "Si", "Si", "Si", "Si", "Ni", "Ni", "Ni", "Ni", "Ni", "Ni", "Ni", "Ni", "Ni", "Ni", "Ni", "Ni", "Ni", "Ni", "Ni", "Ni", "Si", "Si", "Si", "Si", "Al", "Al", "Al", "Al", "Al", "Al", "Al", "Al", "Al", "Al", "Ru", "Ru", "Ru", "Ru", "Ru", "Ru", "Ru", "Ru", "Ru", "Ru", "Al", "Al", "Al", "Al", "Al", "Al", "Al", "Al", "Al", "Al", "Ru", "Ru", "Ru", "Ru", "Ru", "Ru", "Ru", "Ru", "Ru", "Ru", "Al", "Al", "Al", "Al", "Al", "Al", "Al", "Al", "Al", "Al", "Ru", "Ru", "Ru", "Ru", "Ru", "Ru", "Ru", "Ru", "Ru", "Ru", "Al", "Al", "Al", "Al", "Al", "Al", "Al", "Al", "Al", "Al", "Ru", "Ru", "Ru", "Ru", "Ru", "Ru", "Ru", "Ru", "Ru", "Ru"], "positions_angstrom": [[-1.596, -2.66, 5.5], [-1.596, -9.656, 5.5], [-6.028, -0.834, 5.505], [-6.028, -7.83, 5.505], [-3.772, -1.402, 5.677], [-3.772, -8.399, 5.677], [-8.207, -2.094, 5.678], [-8.207, -9.091, 5.678], [-5.788, -3.06, 5.796], [-5.788, -10.057, 5.796], [-1.353, -0.432, 5.795], [-1.353, -7.429, 5.795], [-3.391, -3.896, 6.119], [-3.391, -10.893, 6.119], [-7.825, -6.596, 6.119], [-7.825, -13.593, 6.119], [-5.504, -5.605, 6.186], [-5.504, -12.601, 6.186], [-1.068, -4.884, 6.185], [-1.068, -11.881, 6.185], [-3.207, -6.155, 6.126], [-3.207, -13.152, 6.126], [-7.64, -4.338, 6.125], [-7.64, -11.335, 6.125], [-4.586, -2.676, 7.607], [-4.586, -9.673, 7.607], [-0.152, -0.822, 7.606], [-0.152, -7.818, 7.606], [-2.364, -2.039, 7.647], [-2.364, -9.035, 7.647], [-6.799, -1.458, 7.648], [-6.799, -8.455, 7.648], [-0.03, -3.11, 7.784], [-0.03, -10.106, 7.784], [-4.464, -0.388, 7.783], [-4.464, -7.385, 7.783], [-6.468, -3.942, 8.124], [-6.468, -10.939, 8.124], [-2.033, -6.552, 8.124], [-2.033, -13.548, 8.124], [-8.604, -5.551, 8.273], [-8.604, -12.548, 8.273], [-4.169, -4.944, 8.274], [-4.169, -11.94, 8.274], [-6.369, -6.212, 8.234], [-6.369, -13.209, 8.234], [-1.935, -4.281, 8.233], [-1.935, -11.278, 8.233], [-7.666, -2.701, 9.642], [-7.666, -9.698, 9.642], [-3.232, -0.797, 9.642], [-3.232, -7.794, 9.642], [-5.446, -2.051, 9.647], [-5.446, -9.048, 9.647], [-1.012, -1.447, 9.647], [-1.012, -8.444, 9.647], [-3.131, -3.079, 9.795], [-3.131, -10.076, 9.795], [-7.565, -0.419, 9.795], [-7.565, -7.416, 9.795], [-0.68, -3.92, 10.128], [-0.698, -10.904, 10.158], [-5.114, -6.575, 10.128], [-5.132, -13.583, 10.158], [-2.779, -5.554, 10.283], [-2.824, -12.564, 10.267], [-7.214, -4.941, 10.283], [-7.259, -11.924, 10.266], [-0.555, -6.196, 10.318], [-0.574, -13.199, 10.357], [-4.99, -4.298, 10.318], [-5.009, -11.289, 10.357], [-6.353, -0.806, 11.733], [-6.285, -7.82, 11.686], [-1.852, -2.675, 11.685], [-1.918, -9.688, 11.733], [-4.105, -1.453, 11.709], [-4.037, -8.437, 11.631], [-8.471, -2.057, 11.631], [-8.538, -9.041, 11.709], [-6.17, -3.072, 11.849], [-6.235, -10.068, 11.884], [-1.8, -0.427, 11.885], [-1.735, -7.423, 11.848], [-3.731, -3.89, 12.166], [-3.868, -10.806, 12.325], [-8.164, -6.604, 12.166], [-8.302, -13.681, 12.324], [-1.41, -4.906, 12.292], [-1.583, -11.932, 12.259], [-5.844, -5.588, 12.292], [-6.017, -12.557, 12.259], [-3.603, -6.183, 12.321], [-3.805, -13.182, 12.269], [-8.038, -4.312, 12.32], [-8.239, -11.305, 12.269], [-0.731, -0.767, 14.163], [-0.507, -7.743, 13.81], [-4.942, -2.751, 13.811], [-5.164, -9.727, 14.163], [-7.217, -1.553, 13.825], [-7.159, -8.469, 13.738], [-2.726, -2.024, 13.737], [-2.782, -8.94, 13.826], [-0.322, -2.986, 13.758], [-0.486, -9.973, 13.918], [-4.922, -0.521, 13.919], [-4.757, -7.508, 13.759], [-6.742, -4.058, 14.154], [-7.083, -10.995, 14.141], [-2.307, -6.436, 14.154], [-2.649, -13.492, 14.142], [-4.357, -4.969, 14.257], [-4.756, -12.039, 14.268], [0.077, -5.525, 14.256], [-0.322, -12.448, 14.268], [-2.094, -4.16, 14.405], [-2.504, -11.208, 14.231], [-6.528, -6.332, 14.405], [-6.938, -13.279, 14.231], [-8.01, -15.043, 16.291], [-12.453, -15.009, 16.115], [-8.167, -17.835, 16.166], [-12.551, -17.815, 16.363], [-8.116, -20.662, 16.363], [-12.601, -20.642, 16.166], [-8.018, -23.468, 16.114], [-12.444, -23.433, 16.291], [-7.992, -26.191, 16.344], [-12.426, -26.279, 16.345], [-10.173, -13.644, 16.339], [-5.817, -13.624, 16.234], [-10.31, -16.428, 16.095], [-5.829, -16.392, 16.041], [-10.35, -19.324, 16.353], [-5.916, -19.153, 16.353], [-10.262, -22.084, 16.042], [-5.875, -22.049, 16.096], [-10.252, -24.852, 16.233], [-5.739, -24.833, 16.339], [-10.228, -15.07, 18.382], [-5.838, -15.047, 18.373], [-10.328, -17.822, 18.36], [-5.84, -17.795, 18.409], [-10.274, -20.682, 18.41], [-5.893, -20.655, 18.36], [-10.273, -23.429, 18.373], [-5.794, -23.406, 18.383], [-10.207, -26.218, 18.418], [-5.773, -26.252, 18.418], [-8.01, -13.642, 18.392], [-12.418, -13.67, 18.384], [-8.069, -16.467, 18.349], [-12.502, -16.397, 18.355], [-8.102, -19.213, 18.383], [-12.536, -19.263, 18.383], [-8.068, -22.079, 18.355], [-12.503, -22.009, 18.35], [-7.983, -24.806, 18.383], [-12.444, -24.834, 18.392], [-8.056, -15.04, 20.496], [-12.49, -15.04, 20.496], [-8.056, -17.838, 20.496], [-12.49, -17.838, 20.496], [-8.056, -20.637, 20.496], [-12.49, -20.637, 20.496], [-8.056, -23.436, 20.496], [-12.49, -23.436, 20.496], [-8.056, -26.234, 20.496], [-12.49, -26.234, 20.496], [-10.273, -13.64, 20.496], [-5.839, -13.64, 20.496], [-10.273, -16.439, 20.496], [-5.839, -16.439, 20.496], [-10.273, -19.238, 20.496], [-5.839, -19.238, 20.496], [-10.273, -22.036, 20.496], [-5.839, -22.036, 20.496], [-10.273, -24.835, 20.496], [-5.839, -24.835, 20.496], [-10.273, -15.04, 22.601], [-5.839, -15.04, 22.601], [-10.273, -17.838, 22.601], [-5.839, -17.838, 22.601], [-10.273, -20.637, 22.601], [-5.839, -20.637, 22.601], [-10.273, -23.436, 22.601], [-5.839, -23.436, 22.601], [-10.273, -26.234, 22.601], [-5.839, -26.234, 22.601], [-8.056, -13.64, 22.601], [-12.49, -13.64, 22.601], [-8.056, -16.439, 22.601], [-12.49, -16.439, 22.601], [-8.056, -19.238, 22.601], [-12.49, -19.238, 22.601], [-8.056, -22.036, 22.601], [-12.49, -22.036, 22.601], [-8.056, -24.835, 22.601], [-12.49, -24.835, 22.601]]}, "notes_on_the_results": {"warnings": ["By PET-MAD's energies of known phases, these two would react, by 0.03 eV an atom. This is their contact before any new phase has grown."]}, "run_times": ["search of a film's placings with PET-MAD (200 atoms): 191 s on 16 vCPUs (AMD EPYC).", "r²SCAN+rVV10 relaxation of a slab, 5 runs (80 to 200 atoms): 84 to 1,175 s each on 16 vCPUs (AMD EPYC, Intel Xeon)."]}